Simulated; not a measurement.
{"formula": "EuHAsO4", "space_group": "P2/c", "property": "plasma frequency and Fermi velocity", "method": {"name": "r²SCAN", "program": "The DFT code and BoltzTraP2 26.3.1", "known_error": "In our tests on 28 metals, its plasma frequencies missed the measured ones by 13% in the median and were mostly too high, most of all in the magnets Fe and FeSn, at 1.7 and 2.6 times the measured."}, "notes": ["BoltzTraP2 interpolated the bands from 2440 irreducible k-points. The sums over the Fermi surface are at 300 K, without spin–orbit coupling. The plasma frequency is Drude's, unscreened. All electrons are taken to have one mean free path λ, which isn't calculated. Correlations that make electrons heavier are left out.", "r²SCAN puts europium's filled 4f states too high, so the real crystal may be a semiconductor, with no Fermi surface.", "These are the figures of the magnetic order that is given, and can change much with that order.", "The remaining notes are on the crystal's structure and ground state.", "r²SCAN can make the volume of a compound of divalent Eu 5% too small.", "r²SCAN can choose the wrong magnetic order in a metal."], "caution": "Some of these results are doubtful; see the notes after them.", "structure": {"cell": {"a": 4.832, "b": 6.074, "c": 5.891, "beta": 91.55}, "sites": [["Eu", "2e", 0, 0.2441, 0.25], ["H", "2b", 0.5, 0.5, 0], ["As", "2f", 0.5, 0.7864, 0.25], ["O", "4g", 0.26, 0.0808, 0.5936], ["O", "4g", 0.3136, 0.3939, 0.918]], "relaxed_in": "r²SCAN", "starting_structure": "a calculated one from the Open Quantum Materials Database"}, "values": {"plasma_frequency_eV": 0.67, "rms_fermi_velocity_1e5_m_per_s": 1.41, "resistivity_times_mean_free_path_1e-16_ohm_m2": 359, "lowest_plasma_frequency_eV": 0.63, "highest_plasma_frequency_eV": 0.7, "resistivity_times_mean_free_path_along_best_axis_1e-16_ohm_m2": 330, "resistivity_times_mean_free_path_along_worst_axis_1e-16_ohm_m2": 377, "spin_polarisation_of_current_percent": 47}, "ground_state": {"method": "r²SCAN", "program": "dft", "energy_above_hull_meV_per_atom": 96, "magnetic_order": "ferromagnetic", "kind_of_order_is_decided_in_this_method": false}, "notes_on_the_results": {"notes": ["The plasma frequency is 0.70 eV at 15° from [101], 0.66 along b and 0.63 at 4° from [10−1], with a root mean square of 0.67.", "The resistivity times λ is 330 × 10⁻¹⁶ Ω m² at 6° from [101], 372 along b and 377 at 18° from [10−1], with a harmonic mean of 359.", "The mean plasma frequency is 0.57 eV for the majority spin and 0.34 eV for the minority spin, which add in squares. In these sums the two spins have 0.10 and 0.01 states per eV and atom, with root-mean-square velocities of 1.24 and 3.20 × 10⁵ m/s. With one relaxation time, the current's spin polarisation is 47%, in favour of the majority spin.", "In this method it has few carriers, whose number rests on a slight overlap of the bands, so these figures are only rough.", "The remaining notes are on the crystal's structure and ground state.", "The magnetic order is undecided, since the lowest states are too close to rank with confidence.", "r²SCAN puts europium's filled 4f states too high, which often closes a gap, and then makes its magnetic order unreliable. In that functional the crystal's electrons nearly fill whole bands, so the real one may well be a semiconductor."]}, "run_times": {"this_property": ["r²SCAN single point with band energies, 9 runs (14 atoms, 504 k-points, spin-polarised): from 39 s (bands at 320 k-points) to 1.8 min (bands at 892 k-points) on 16 vCPUs (Intel Xeon), summing to 10 min.", "BoltzTraP2, band interpolation and Boltzmann transport, 4 runs (14 atoms, 16 bands): from 6 s (126 irreducible k-points) to 39 s (2,440 irreducible k-points) on 4 vCPUs (AMD EPYC), summing to 60 s.", "Together these used 2.8 vCPU-hours."]}}